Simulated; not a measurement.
{"formula": "LiGaO2", "space_group": "Pna2_1", "property": "the elastic constants, and the bulk, shear and Young's moduli", "method": {"name": "small strains, starting from the crystal as relaxed in RPBE", "program": "our DFT code", "run_in": "RPBE", "as_run": ["Our DFT code strained the relaxed crystal, in RPBE."], "in_general": "The cell is strained slightly along each independent direction, its atoms are relaxed, and the elastic constants are read from the stresses, in the ground state's own method and magnetic order. The moduli are Hill's means for a dense polycrystal at 0 K. They say how a perfect crystal gives at first, and nothing of when it yields or breaks. Our DFT code, VASP or ABINIT gives the forces and stresses, and our own scripts fit the constants to them. Outside our DFT code they also relax the atoms, and they correct VASP's stress for its cutoff."}, "notes": ["Our DFT code strained the relaxed crystal, in RPBE."], "values": {"bulk_modulus_in_GPa": 79, "shear_modulus_in_GPa": 47, "Young's_modulus_in_GPa": 117}, "structure": {"cell": {"a": 5.52, "b": 6.526, "c": 5.154}, "sites": [["Li", "4a", 0.083, 0.1247, 0], ["Ga", "4a", 0.0798, 0.6261, -0.0045], ["O", "4a", 0.0679, 0.6122, 0.6287], ["O", "4a", 0.0942, 0.1388, 0.6035]], "relaxed_in": "RPBE", "starting_structure": "a measured one from the Crystallography Open Database"}, "notes_on_the_results": {"notes": ["Elastic constants in GPa (atoms relaxed under strains of about 1%, x along a and y in the plane of a and b): C₁₁ = 156, C₁₂ = 57.2, C₁₃ = 41.1, C₂₂ = 128, C₂₃ = 42.4, C₃₃ = 144, C₄₄ = 48.1, C₅₅ = 40.2, C₆₆ = 50.6.", "A polycrystal, by Hill's mean: bulk modulus 78.5 GPa, shear modulus 46.5 GPa, Young's modulus 117 GPa, Poisson's ratio 0.25."]}, "run_times": {"this_calculation": ["Our DFT code, RPBE relaxation in a fixed cell for the elastic constants, 6 runs (16 atoms, 96 k-points): from 12 s to 25 s (both of those: 6 steps) on 16 vCPUs, summing to 99 s.", "Our DFT code, RPBE relaxation in a fixed cell for the elastic constants (16 atoms, 96 k-points, 2 steps): 22 s on 4 vCPUs (AMD EPYC).", "Together these used 28 vCPU-minutes."]}}